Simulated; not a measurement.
{"formula": "Co2NiPt", "space_group": "Pmma", "property": "band gap", "method": {"name": "HSE06, without phonons or spin–orbit coupling", "program": "dft", "known_error": "In our tests HSE06 closed several narrow gaps, of up to 0.3 eV, and an optical one of 0.75 eV. A zero can also be false where the real crystal has a lower symmetry."}, "notes": ["The remaining notes are on the crystal's structure and ground state.", "r²SCAN puts the magnetic metals Cr, Fe and Co too low in energy beside many of their compounds, so one that has been made can seem unstable, most of all where that element is among its competing phases.", "r²SCAN can give a metal moments that are too large, or that the real one lacks, and can choose the wrong order."], "values": {"band_gap_eV": 0.0}, "structure": {"cell": {"a": 3.668, "b": 3.589, "c": 7.277}, "sites": [["Co", "2e", 0.25, 0, 0.113], ["Co", "2f", 0.25, 0.5, 0.8851], ["Ni", "2e", 0.25, 0, 0.6376], ["Pt", "2f", 0.25, 0.5, 0.3633]], "relaxed_in": "r²SCAN", "starting_structure": "a calculated one from the Alexandria database"}, "ground_state": {"method": "r²SCAN", "program": "dft", "energy_above_hull_meV_per_atom": 44, "band_gap_eV": 0.0, "band_gap_with_spin_orbit_eV": 0.0, "magnetic_order": "ferromagnetic"}, "notes_on_the_results": {"notes": ["Neither spin has a gap at the Fermi level in HSE06.", "HSE06's result is from a start with a U on the d or f orbitals (but none in the result), which ends 37 meV per atom below the usual start, with no atom moved.", "The remaining notes are on the crystal's structure and ground state.", "The crystal lies 44 meV per atom above another structure of this formula, one from our own calculations in space group Cmcm."]}, "run_times": {"this_property": ["HSE06 single point with band energies (8 atoms, 160 k-points, bands at 13 k-points, spin-polarised): 10 min on 16 vCPUs (Intel Xeon).", "HSE06 single point (8 atoms, 160 k-points, spin-polarised): 80 s on 16 vCPUs (Intel Xeon).", "HSE06 single point with band energies (8 atoms, 160 k-points, bands at 13 k-points, spin-polarised): 77 s on 16 vCPUs (Intel Xeon).", "Together these used 3.4 vCPU-hours."]}}